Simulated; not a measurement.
{"formula": "Fe4OF7", "space_group": "Cm", "property": "orbital make-up of the electronic states", "method": {"name": "r²SCAN+U (U = 2.5 eV on Fe), with Löwdin's projections of the states", "program": "our DFT code", "known_error": "In our tests on eleven compounds of Cr to Ni, VASP's U, which acts on other orbitals than our DFT code's, gave the d states 1 to 9 points more of the valence edge, in one made the lowest empty state another band's, and moved the d states' centre up by up to 0.4 eV and the anion's p down by up to 0.6 in the five where those were compared, while another choice of orbitals often changes a share by 10 to 60% of itself."}, "notes": ["Our DFT code projects the states on free atoms' orbitals, made orthogonal by Löwdin's method, and our own script averages over energy, so counts and shares are approximate.", "A shell's centre is the mean energy of the middle 80% of its filled states, over all its element's atoms, and its marks are the means around their 10% and 90% points. Its count includes its share of the bonds, so a formally empty shell has one too.", "What a shell has below the lowest energy that is counted, as in the 2s bands of N, O and F, is left out, so its count can be short.", "Energies are from the valence-band top, and states are counted down to −12 eV. A shell may have gaps between its marks, so its centre is a mean and needn't be a level. Weight in a distant band can pull a mark far out, and the centre too.", "The U lowers the filled states of the shell that it acts on and raises the empty ones, so these figures depend on its size.", "The shares of the highest filled and the lowest empty state are means over any states that are degenerate with them. Those within 0.3 eV can differ, since a flatter band nearby can outweigh that state.", "The rest of the states lies in shells that aren't named, such as most elements' outer s, or in no orbital, as between the atoms. Most metals' empty p shells aren't projected on, so their neighbours' counts and shares take in part of that weight.", "The remaining notes are on the crystal's structure and ground state.", "In our tests on five chlorides and bromides, the gap in r²SCAN with a U was up to 1.5 eV too narrow. We have tested no fluoride, whose gap may be several eV too narrow.", "r²SCAN+U can choose the wrong magnetic order, or give one to a crystal that really has none."], "caution": "The crystal's structure or ground state is in some doubt; see the notes after the results.", "structure": {"cell": {"a": 9.497, "b": 6.361, "c": 10.515, "beta": 114.6}, "sites": [["Fe", "2a", 0, 0, 0], ["Fe", "2a", 0.2376, 0, 0.5123], ["Fe", "2a", 0.4843, 0, 0.0168], ["Fe", "2a", 0.7475, 0, 0.4999], ["Fe", "4b", 0.1122, 0.2429, 0.7695], ["Fe", "4b", 0.3621, 0.2621, 0.2681], ["O", "2a", 0.0723, 0, 0.8645], ["O", "2a", 0.8169, 0, 0.3616], ["F", "2a", 0.1704, 0, 0.6627], ["F", "2a", 0.3087, 0, 0.3628], ["F", "2a", 0.4109, 0, 0.1703], ["F", "2a", 0.5533, 0, 0.8633], ["F", "2a", 0.6591, 0, 0.6654], ["F", "2a", 0.9252, 0, 0.1574], ["F", "4b", 0.095, 0.2694, 0.4203], ["F", "4b", 0.1333, 0.24, 0.1085], ["F", "4b", 0.3461, 0.2678, 0.9208], ["F", "4b", 0.3805, 0.2655, 0.6093]], "relaxed_in": "r²SCAN+U (U = 2.5 eV on Fe)", "starting_structure": "a calculated one from the Alexandria database"}, "values": {"filled_shells": {"Fe 3d": {"electrons_per_atom": 6.0, "centre_eV": -4.23, "lower_mark_eV": -8.1, "upper_mark_eV": -0.9}, "O 2p": {"electrons_per_atom": 5.2, "centre_eV": -3.63, "lower_mark_eV": -6.7, "upper_mark_eV": -1.9}, "F 2p": {"electrons_per_atom": 5.7, "centre_eV": -5.7, "lower_mark_eV": -7.4, "upper_mark_eV": -3.7}}, "shares_within_0.3_eV_of_the_valence_band_top_percent": {"Fe 3d": 94, "F 2p": 5}, "shares_within_0.3_eV_of_the_conduction_band_bottom_percent": {"Fe 3d": 90, "O 2p": 5, "F 2p": 3, "the rest": 1}, "shares_of_the_highest_filled_state_percent": {"Fe 3d": 92, "F 2p": 8}, "shares_of_the_lowest_empty_state_percent": {"Fe 3d": 96, "F 2p": 3, "the rest": 1}, "other_spins_edge_below_the_valence_band_top_eV": 0.41, "other_spins_edge_above_the_conduction_band_bottom_eV": 1.8, "top_and_bottom_have_opposite_spins": true}, "ground_state": {"method": "r²SCAN+U", "program": "our DFT code", "energy_above_hull_meV_per_atom": 32, "magnetic_order": "ferrimagnetic"}, "notes_on_the_results": {"notes": ["The remaining notes are on the crystal's structure and ground state.", "The electrons with a U may settle in several states, and this is the lowest that a search found in this cell."]}, "run_times": {"this_property": ["Our DFT code, r²SCAN+U single point with density of states (24 atoms, 5×5×5 k-mesh, 11×11×11 k-mesh for the density of states, spin-polarised): 7.2 min on 16 vCPUs (AMD EPYC)."]}}